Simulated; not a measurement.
{"formula": "TiAl3", "space_group": "Pm-3m", "property": "thermal expansion", "method": {"name": "the quasi-harmonic approximation to first order (Grüneisen's relation), by finite displacements in r²SCAN", "program": "The DFT code for the forces and stresses, with our own scripts for the phonons and their sums", "known_error": "In our test of r²SCAN on 24 metals, mostly elements, the mean coefficient near 300 K was typically 10% from the measured one, and nine in ten were within 27%."}, "notes": ["The phonons are frozen waves at 2 special wavevectors, in supercells of up to 16 atoms, with the crystal pulled and pushed by up to 0.8%.", "The modes and the stiffness are kept as at 0 K, so above 300 K a real crystal's coefficient usually rises further than these do.", "The full quasi-harmonic approximation, which lets the crystal soften as it swells and here, as a simplification, takes each frequency as a straight line in the strain, is no surer than the first order.", "In our test, a finer set of wavevectors typically moved the Grüneisen parameter of a group of modes by under 0.1, but by up to 0.4, and its mean frequency by up to 6%.", "The listed modes are at the volume of 0 K, and their Grüneisen parameters are for pressure from all sides. A single mode's is less sure than a group's, above all at a low frequency.", "Left out are defects, melting and other changes of phase, and any anharmonicity beyond the modes' shift with strain.", "In our test the first-order coefficient in plain r²SCAN was 14 to 32% too low for Li, Na, K, Mg and Al.", "A mean coefficient is over the directions, and at one temperature unless a range is named. The bulk moduli are Reuss's bound. Those at 0 and 300 K are the static lattice's at those temperatures' volumes, so they have only the softening that comes from swelling. The modes are grouped by frequency, and their Grüneisen parameters are weighted by heat capacity. Those, the thermal pressures and any compliances are at the volume of 0 K with zero-point motion, and the mean coefficient is the thermal pressure over three times the modulus there.", "Wavevectors q are in the reciprocal axes of the conventional cell."], "caution": "The crystal's structure or ground state is in some doubt; see the notes after the results.", "values": {"mean_linear_expansion_at_300_K_1e-6_per_K": 11.1, "mean_linear_expansion_by_temperature_1e-6_per_K": {"100 K": 4.7, "200 K": 9.5, "300 K": 11.1, "400 K": 11.8, "500 K": 12.1, "700 K": 12.5, "1000 K": 12.7, "1300 K": 12.9}, "mean_linear_expansion_from_300_to_1000_K_1e-6_per_K": 12.3, "fully_quasi_harmonic_expansion_at_300_K_1e-6_per_K": 11.6, "electrons_part_of_expansion_1e-6_per_K": 0.1, "mean_gruneisen_parameter_at_300_K": 1.59, "mean_frequency_by_third_of_the_modes_cm-1": {"lowest": 184, "middle": 259, "highest": 328}, "gruneisen_parameter_by_third_of_the_modes": {"lowest": 1.5, "middle": 1.6, "highest": 1.7}, "part_of_mean_expansion_by_third_of_the_modes_1e-6_per_K": {"lowest": 3.8, "middle": 3.6, "highest": 3.7}, "thermal_pressure_at_300_K_MPa_per_K": 3.8, "zero_point_swelling_percent_of_volume": 0.7, "volume_at_300_K_Å3_per_atom": 15.68, "density_at_300_K_g_per_cm3": 3.41, "static_bulk_modulus_GPa": 116, "bulk_modulus_at_0_K_GPa": 113, "bulk_modulus_at_300_K_GPa": 111, "heat_capacity_at_constant_pressure_at_300_K_J_per_K_mol_atoms": 22.6, "specific_heat_at_300_K_J_per_g_K": 0.702, "electrons_part_of_heat_capacity_J_per_K_mol_atoms": 0.4, "calculated_wavevectors": [{"at": "q = (1/4, 1/4, 0)", "percent_of_zone": 50.0, "modes_as_cm-1_and_gruneisen_parameter": [[115, 1.2], [143, 1.7], [210, 1.74], [235, 1.52], [236, 1.71], [253, 1.7], [272, 1.42], [280, 1.62], [306, 1.59], [327, 1.76], [335, 1.66], [338, 1.76]]}, {"at": "q = (1/2, 1/4, 1/4)", "percent_of_zone": 50.0, "modes_as_cm-1_and_gruneisen_parameter": [[183, 1.64], [189, 1.72], [209, 1.43], [211, 1.39], [213, 1.44], [260, 1.33], [262, 1.55], [277, 1.53], [305, 1.85], [334, 1.69], [337, 1.75], [344, 1.76]]}]}, "measured": ["Measured on Al3Ti (tI8, I4/mmm): bulk modulus 105.6 GPa (polycrystal, average of single-crystal constants).", "Measured on TiAl3 (I4/mmm): bulk modulus 97 GPa (ultrasonic pulse echo).", "Measured on Al3Ti (I4/mmm): density 3.36 g/cm³.", "Measured on TiAl3 (I4/mmm): density 3.4 g/cm³.", "Measured on TiAl3 (I4/mmm): heat capacity 90.48 J/(mol K) (powder, 298.15 K, adiabatic calorimetry).", "Measured on TiAl3 (I4/mmm): heat capacity 98.38 J/(mol K) (298 K).", "Measured on TiAl3 (I4/mmm): linear thermal expansion coefficient 10.65 10⁻⁶/K (293 to 1143 K)."], "structure": {"cell": {"a": 3.956}, "sites": [["Ti", "1a", 0, 0, 0], ["Al", "3c", 0, 0.5, 0.5]], "relaxed_in": "r²SCAN", "starting_structure": "a calculated one from the Materials Cloud three-dimensional crystals database, as copied in the data set Massive Atomic Diversity"}, "ground_state": {"method": "r²SCAN", "program": "dft", "energy_above_hull_meV_per_atom": 33, "magnetic_order": "none"}, "notes_on_the_results": {"notes": ["The wavevectors were chosen by the learned potentials PET-OMAD and PET-MAD, which give 14.0 and 9.2 × 10⁻⁶/K for the mean coefficient, on structures that the potentials relaxed and DFT didn't. In our tests such a set typically missed a denser one's mean coefficient by 1%, and one time in ten by 4%.", "No mode at these wavevectors has a negative Grüneisen parameter.", "In DFT the crystal has no imaginary mode at the wavevectors that were calculated for these numbers, near the volume that zero-point motion gives it. The electrons are smeared by 0.25 eV, which can hide an instability that comes from states near the Fermi level. The crystal is stable throughout the zone in the learned potentials PET-OMAD, PET-MAD and PET-OMat, on structures that the potentials relaxed and DFT didn't.", "A separate calculation of its harmonic spectrum, by frozen waves, found no imaginary mode at its own wavevectors.", "The remaining notes are on the crystal's structure and ground state.", "The crystal lies 33 meV per atom above another structure of this formula, in space group I4/mmm."]}, "run_times": {"this_property": ["The learned potential PET-OMAD, relaxation, and quasi-harmonic phonons in supercells (4-atom unit cell): 35 s on 4 vCPUs (AMD EPYC).", "The learned potential PET-MAD, relaxation, and quasi-harmonic phonons in supercells (4-atom unit cell): 58 s on 4 vCPUs (AMD EPYC).", "The learned potential PET-OMat, relaxation, and quasi-harmonic phonons in supercells (4-atom unit cell): 36 s on 4 vCPUs (AMD EPYC).", "r²SCAN single point, 6 runs (4 atoms, 2,916 k-points): 8 to 11 s each on 4 vCPUs (AMD EPYC), summing to 58 s.", "r²SCAN single point, 10 runs (16 atoms, 120 k-points): 11 to 19 s each on 16 vCPUs (AMD EPYC), summing to 2.4 min.", "Together these used 51 vCPU-minutes."]}}